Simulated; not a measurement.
{"formula": "NiIr", "space_group": "C2/m", "property": "electric field gradients and quadrupole couplings", "method": {"name": "r²SCAN", "program": "our DFT code", "known_error": "These runs use our DFT code's usual PAW data, as the ground state did."}, "notes": ["The gradients are for atoms at rest. Vzz is the tensor's principal value of largest size. A coupling is the size of eQVzz/h, for the isotope's tabulated quadrupole moment Q (Stone, IAEA, INDC(NDS)-0833, 2021).", "Spin–orbit coupling is left out, which can move the gradients at and beside Ir. In our tests it moved some heavy elements' by next to nothing, and Bi's in Bi₂Se₃ by over half.", "The gradients are those of the magnetic state, whose order, uneven filling of the orbitals or slight distortion can give a site a gradient or an asymmetry that the structure's symmetry forbids. Where it makes a site's atoms differ, the largest is given. An NQR line leaves out the hyperfine field of that order, which would split it."], "caution": "Some of these results are doubtful; see the notes after them.", "structure": {"cell": {"a": 9.472, "b": 2.696, "c": 4.396, "beta": 116.8}, "sites": [["Ni", "4i", 0.1273, 0, 0.2993], ["Ir", "4i", 0.3769, 0, 0.1997]], "relaxed_in": "r²SCAN", "starting_structure": "a calculated one from the Alexandria database"}, "values": {"sites": {"Ni": {"Vzz_1e21_V_per_m2": 1.74, "asymmetry": 0.31, "isotope": "61Ni", "quadrupole_coupling_size_MHz": 6.81, "highest_NQR_line_MHz": 3.46}, "Ir": {"Vzz_1e21_V_per_m2": 6.33, "asymmetry": 0.33, "Vzz_axis": "at 42° to its shortest bond (to Ni)", "isotope": "191Ir", "quadrupole_coupling_size_MHz": 125, "highest_NQR_line_MHz": 63.6}}}, "ground_state": {"method": "r²SCAN", "program": "our DFT code", "energy_above_hull_meV_per_atom": 52, "magnetic_order": "antiferromagnetic"}, "notes_on_the_results": {"notes": ["By Löwdin's projections in our DFT code, Ir's d orbitals hold 7.95 electrons, and dxy + dx²−y² − (dxz + dyz)/2 − dz² is −0.15, with z along the axis of Vzz. These counts move charge from anions to cations, so they compare only between sites with like neighbours, and to about 0.03 electron. A positive imbalance makes Vzz more positive, but uneven p orbitals, which aren't counted, often outweigh it.", "The gradient at Ir is less sure than the known error says.", "The gradient at Ni is less sure than the known error says. In our repeats of gradients over 0.3 × 10²¹ V/m² that passed our other checks, our DFT code's and VASP's sizes differed by over a quarter at 17 of 48 sites of Ni, against 4% of the sites of most other elements.", "At Ni, a coarser mesh of k-points may change the gradient by up to a quarter, or by 0.04 × 10²¹ V/m² where it is small.", "The remaining notes are on the crystal's structure and ground state.", "The crystal lies 52 meV per atom above another structure of this formula, one from Alexandria in space group I4_1/amd.", "DFT often gives a metal weak moments that the real one lacks, so this one's may not be real."]}, "run_times": {"this_property": ["Our DFT code, r²SCAN single point with electric field gradients (8 atoms, 4,500 k-points, spin-polarised): 6.8 min on 16 vCPUs (Intel Xeon).", "Our DFT code, r²SCAN single point with electric field gradients on a coarser k-mesh as a check (8 atoms, 1,920 k-points, spin-polarised): 91 s on 16 vCPUs (Intel Xeon).", "Our DFT code, r²SCAN single point (8 atoms, 2,160 k-points, spin-polarised): 2.0 min on 16 vCPUs (Intel Xeon).", "Together these used 2.8 vCPU-hours."]}}